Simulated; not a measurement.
{"formula": "Sc4Ni2PtCu", "space_group": "R-3m", "property": "orbital make-up of the electronic states", "method": {"name": "r²SCAN, with Löwdin's projections of the states", "program": "our DFT code", "known_error": "In our tests on 61 crystals, our DFT code and VASP agreed within 0.05 eV on a centre and 1 point on a share nine times in ten, but another choice of orbitals often changes a share by 10 to 60% of itself, and typically moves a centre by 0.1 eV, or by 0.3 for an early metal's d and 0.7 for a metal's p."}, "notes": ["Our DFT code projects the states on free atoms' orbitals, made orthogonal by Löwdin's method, and our own script averages over energy, so counts and shares are approximate.", "A shell's centre is the mean energy of the middle 80% of its filled states, over all its element's atoms, and its marks are the means around their 10% and 90% points. Its count includes its share of the bonds, so a formally empty shell has one too.", "Energies are from the Fermi level, and states are counted down to −12 eV, or −17 for Sc 3d. A shell may have gaps between its marks, so its centre is a mean and needn't be a level. Weight in a distant band can pull a mark far out, and the centre too.", "Densities of states are of both spins, and are converged to about 5%, except beside narrow peaks and in dips. Those at the Fermi level are averaged over about 0.1 eV, so beside a steep edge they take in its tail.", "The rest of the states lies in shells that aren't named, such as most elements' outer s, or in no orbital, as between the atoms. Most metals' empty p shells aren't projected on, so their neighbours' counts and shares take in part of that weight.", "The d shell of Sc is wide enough to take in part of the neighbours' states, so its weight in the filled states and at the Fermi level can be too high.", "These states are calculated without spin–orbit coupling, which would split Pt 5d."], "structure": {"cell": {"a": 4.528, "c": 22.25}, "sites": [["Sc", "6c", 0, 0, 0.126], ["Sc", "6c", 0, 0, 0.3762], ["Ni", "6c", 0, 0, 0.2511], ["Pt", "3a", 0, 0, 0], ["Cu", "3b", 0, 0, 0.5]], "relaxed_in": "r²SCAN", "starting_structure": "a calculated one from the Alexandria database"}, "values": {"filled_shells": {"Sc 3d": {"electrons_per_atom": 1.9, "centre_eV": -2.32, "lower_mark_eV": -4.5, "upper_mark_eV": -0.4}, "Ni 3d": {"electrons_per_atom": 8.9, "centre_eV": -1.96, "lower_mark_eV": -2.7, "upper_mark_eV": -1.2}, "Pt 5d": {"electrons_per_atom": 9.0, "centre_eV": -4.18, "lower_mark_eV": -4.8, "upper_mark_eV": -2.8}, "Cu 3d": {"electrons_per_atom": 9.7, "centre_eV": -3.49, "lower_mark_eV": -3.8, "upper_mark_eV": -2.7}}, "states_at_the_fermi_level_per_eV_per_atom": 0.55, "mean_states_per_eV_per_atom_in_ranges_from_the_fermi_level": {"−1.5 to 0 eV": 0.58, "−0.3 to 0 eV": 0.58, "0 to 0.3 eV": 0.65, "0 to 1.5 eV": 0.91}, "shares_at_the_fermi_level_percent": {"Sc 3d": 44, "Ni 3d": 20, "Pt 5d": 3, "Cu 3d": 2, "the rest": 31}, "states_at_the_fermi_level_per_eV_per_atom_of_its_element": {"Sc 3d": 0.49, "Ni 3d": 0.44, "Pt 5d": 0.13, "Cu 3d": 0.079}}, "ground_state": {"method": "r²SCAN", "program": "our DFT code", "energy_above_hull_meV_per_atom": 9, "magnetic_order": "none"}, "notes_on_the_results": {"notes": ["Within 1.5 eV of the Fermi level the density of states, per eV and atom and averaged over about 0.1 eV, is highest (1.32) at +1.25 eV. Within 1.5 eV of the Fermi level it is lowest (0.46) at −1.10 eV."]}, "run_times": {"this_property": ["Our DFT code, r²SCAN single point with density of states (8 atoms, 9×9×9 k-mesh, 17×17×17 k-mesh for the density of states): 24 s on 16 vCPUs (AMD EPYC)."]}}